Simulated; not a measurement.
{"material": "amorphous Pr₂Si₂O₇ on GaN", "family": "amorphous insulators on GaN and silicon carbide", "design": {"channel": "GaN", "host": "Si", "guest": "Pr", "share": 0.5, "nitrogen": 0}, "what": "one periodic stack of amorphous Pr₂Si₂O₇ and GaN(0001), with two interfaces", "formula": "Ga120Pr20H18N120O79Si20", "method": "Quenched from the melt with the learned potential PET-MAD, and partly relaxed in r²SCAN (our DFT code) with the channel's inner planes held. The barriers use this stack's line-up, HSE06 edges for the channel, and dielectric-dependent PBE0 edges for the vibrating glass. The channel is two mirrored halves, whose backs are capped with hydrogen and face each other across a gap.", "check_against_measurements": {"summary": "Barriers for holes were compared with 18 photoemission values from three groups, mostly of simple oxides on GaN. A change of insulator within one group's values was 0.63 eV off, against 1.03 eV for predicting no change, but among the metal oxides alone it was hardly better than predicting no change. Barriers for electrons failed the same check (1.6 eV off, no better than no change), and oxynitrides, the interface's own dipole and the other properties are unchecked.", "properties": {"barrier for holes": {"bar": "missed, with an error in a change of 0.63 eV, where 0.5 was allowed and predicting no change gives 1.03", "least_change_taken_as_resolved": "0.65 eV"}}, "failed": {"barrier for electrons": "an error in a change of 1.63 eV, against a bar of 0.50 and 1.60 for predicting no change"}}, "known_limit": "Against 12 measured cases on GaN and SiC, ten of this method's conduction edges were within about 0.8 eV, as often high as low. MgO's was about 3 eV too low, and that of an oxide of Al and Ti 1.5 eV too high. So a change in the barrier for electrons between insulators was no better than predicting none. Where our DFT code holds a lanthanide's 4f shell in the core, it uses pslibrary's PAW files with an added f projector. That projector was set by agreement with VASP, so a repeat in VASP isn't wholly independent.", "caveats": ["The learned potential treated Pr as La. DFT has Pr with its 4f shell in the core, so the edges leave out any 4f levels.", "By our own rule, a cell is partly crystallised if its cations' strongest Bragg peak is over half a perfect crystal's. Glassy ones have 0.15 to 0.4 of it, and some lie between.", "The hybrid's gaps of these glasses can miss those of real films by about 2 eV either way. Silica's is 9.9 eV against a measured 8.9 (Afanas'ev and Stesmans, 2000), and MgO's barriers on GaN are 2.3 eV for holes and 0.1 for electrons, against a measured 1.2 and 2.8 (Supardan and colleagues, 2019)."], "against_photoemission": "This very pair wasn't compared. In the check's SiO₂ on GaN, the barrier for holes is within 0.1 eV of the median of 2 series of measurements (whose values span 1.2 eV). This design may miss by another amount.", "quench_ps": 13.8, "partly_crystallised": false, "strongest_bragg_peak_of_the_cations": 0.241, "barriers_ev": {"electrons": 2.57, "holes": 1.04}, "r2scan_gap_at_one_k_point_ev": 1.979, "largest_force_left_ev_angstrom": 0.092, "structure_from_learned_potential": {"lattice_angstrom": [[9.567, 5.524, 0.0], [-9.567, 5.524, 0.0], [0.0, 0.0, 46.664]], "sites_fractional": [["Ga", 0.0016, 0.501, 0.6027], ["Ga", 0.1686, 0.8348, 0.6005], ["Ga", 0.997, 0.0008, 0.6012], ["Ga", 0.1698, 0.3322, 0.603], ["Ga", 0.3338, 0.6666, 0.5944], ["Ga", 0.3355, 0.1656, 0.6011], ["Ga", 0.5003, 0.4994, 0.5998], ["Ga", 0.6717, 0.8339, 0.6012], ["Ga", 0.5035, 0.0022, 0.5998], ["Ga", 0.667, 0.3341, 0.5973], ["Ga", 0.8277, 0.6593, 0.6033], ["Ga", 0.8387, 0.1738, 0.6024], ["N", 0.1678, 0.6674, 0.5868], ["N", 0.3344, 0.9984, 0.5866], ["N", 0.1676, 0.1644, 0.5883], ["N", 0.3337, 0.4999, 0.5873], ["N", 0.5029, 0.8335, 0.5881], ["N", 0.4976, 0.3315, 0.5857], ["N", 0.6679, 0.6668, 0.587], ["N", 0.8335, 0.0051, 0.5874], ["N", 0.6718, 0.1689, 0.5865], ["N", 0.8364, 0.5, 0.5872], ["N", 0.9959, 0.8298, 0.5893], ["N", 0.0074, 0.3384, 0.5882], ["Ga", 0.165, 0.6664, 0.5448], ["Ga", 0.3333, 0.0001, 0.5453], ["Ga", 0.1669, 0.1663, 0.5461], ["Ga", 0.333, 0.498, 0.5449], ["Ga", 0.5021, 0.8348, 0.5449], ["Ga", 0.4991, 0.3325, 0.5447], ["Ga", 0.6676, 0.6668, 0.5456], ["Ga", 0.8337, 0.0015, 0.5457], ["Ga", 0.6684, 0.1672, 0.5451], ["Ga", 0.8344, 0.5009, 0.5455], ["Ga", 0.9985, 0.8325, 0.5464], ["Ga", 0.0012, 0.3342, 0.5463], ["N", 0.0, 0.5, 0.5319], ["N", 0.1667, 0.8333, 0.5319], ["N", 0.0, 0.0, 0.5319], ["N", 0.1667, 0.3333, 0.5319], ["N", 0.3333, 0.6667, 0.5319], ["N", 0.3333, 0.1667, 0.5319], ["N", 0.5, 0.5, 0.5319], ["N", 0.6667, 0.8333, 0.5319], ["N", 0.5, 0.0, 0.5319], ["N", 0.6667, 0.3333, 0.5319], ["N", 0.8333, 0.6667, 0.5319], ["N", 0.8333, 0.1667, 0.5319], ["Ga", 0.0, 0.5, 0.49], ["Ga", 0.1667, 0.8333, 0.49], ["Ga", 0.0, 0.0, 0.49], ["Ga", 0.1667, 0.3333, 0.49], ["Ga", 0.3333, 0.6667, 0.49], ["Ga", 0.3333, 0.1667, 0.49], ["Ga", 0.5, 0.5, 0.49], ["Ga", 0.6667, 0.8333, 0.49], ["Ga", 0.5, 0.0, 0.49], ["Ga", 0.6667, 0.3333, 0.49], ["Ga", 0.8333, 0.6667, 0.49], ["Ga", 0.8333, 0.1667, 0.49], ["N", 0.1667, 0.6667, 0.4762], ["N", 0.3333, 1.0, 0.4762], ["N", 0.1667, 0.1667, 0.4762], ["N", 0.3333, 0.5, 0.4762], ["N", 0.5, 0.8333, 0.4762], ["N", 0.5, 0.3333, 0.4762], ["N", 0.6667, 0.6667, 0.4762], ["N", 0.8333, 1.0, 0.4762], ["N", 0.6667, 0.1667, 0.4762], ["N", 0.8333, 0.5, 0.4762], ["N", 0.0, 0.8333, 0.4762], ["N", 1.0, 0.3333, 0.4762], ["Ga", 0.1667, 0.6667, 0.4343], ["Ga", 0.3333, 1.0, 0.4343], ["Ga", 0.1667, 0.1667, 0.4343], ["Ga", 0.3333, 0.5, 0.4343], ["Ga", 0.5, 0.8333, 0.4343], ["Ga", 0.5, 0.3333, 0.4343], ["Ga", 0.6667, 0.6667, 0.4343], ["Ga", 0.8333, 1.0, 0.4343], ["Ga", 0.6667, 0.1667, 0.4343], ["Ga", 0.8333, 0.5, 0.4343], ["Ga", 0.0, 0.8333, 0.4343], ["Ga", 1.0, 0.3333, 0.4343], ["N", 0.0, 0.5, 0.4206], ["N", 0.1667, 0.8333, 0.4206], ["N", 0.0, 0.0, 0.4206], ["N", 0.1667, 0.3333, 0.4206], ["N", 0.3333, 0.6667, 0.4206], ["N", 0.3333, 0.1667, 0.4206], ["N", 0.5, 0.5, 0.4206], ["N", 0.6667, 0.8333, 0.4206], ["N", 0.5, 0.0, 0.4206], ["N", 0.6667, 0.3333, 0.4206], ["N", 0.8333, 0.6667, 0.4206], ["N", 0.8333, 0.1667, 0.4206], ["Ga", 0.0, 0.5, 0.3786], ["Ga", 0.1667, 0.8333, 0.3786], ["Ga", 0.0, 0.0, 0.3786], ["Ga", 0.1667, 0.3333, 0.3786], ["Ga", 0.3333, 0.6667, 0.3786], ["Ga", 0.3333, 0.1667, 0.3786], ["Ga", 0.5, 0.5, 0.3786], ["Ga", 0.6667, 0.8333, 0.3786], ["Ga", 0.5, 0.0, 0.3786], ["Ga", 0.6667, 0.3333, 0.3786], ["Ga", 0.8333, 0.6667, 0.3786], ["Ga", 0.8333, 0.1667, 0.3786], ["N", 0.1667, 0.6667, 0.3649], ["N", 0.3333, 1.0, 0.3649], ["N", 0.1667, 0.1667, 0.3649], ["N", 0.3333, 0.5, 0.3649], ["N", 0.5, 0.8333, 0.3649], ["N", 0.5, 0.3333, 0.3649], ["N", 0.6667, 0.6667, 0.3649], ["N", 0.8333, 1.0, 0.3649], ["N", 0.6667, 0.1667, 0.3649], ["N", 0.8333, 0.5, 0.3649], ["N", 0.0, 0.8333, 0.3649], ["N", 1.0, 0.3333, 0.3649], ["H", 0.3333, 1.0, 0.3431], ["H", 0.1667, 0.1667, 0.3431], ["H", 0.3333, 0.5, 0.3431], ["H", 0.5, 0.8333, 0.3431], ["H", 0.6667, 0.6667, 0.3431], ["H", 0.6667, 0.1667, 0.3431], ["H", 0.8333, 0.5, 0.3431], ["H", 0.0, 0.8333, 0.3431], ["H", 1.0, 0.3333, 0.3431], ["Ga", 0.9966, 0.4995, 0.0028], ["Ga", 0.1589, 0.8274, 0.0027], ["Ga", 0.0008, 0.0012, 0.003], ["Ga", 0.1712, 0.3334, 0.0033], ["Ga", 0.3252, 0.6618, 0.9983], ["Ga", 0.3345, 0.1648, 0.0009], ["Ga", 0.4996, 0.5031, 0.9983], ["Ga", 0.6677, 0.8405, 0.9986], ["Ga", 0.4955, 0.9944, 0.0009], ["Ga", 0.6654, 0.3306, 0.9983], ["Ga", 0.8283, 0.6644, 0.0027], ["Ga", 0.8428, 0.1713, 0.9981], ["N", 0.1646, 0.665, 0.015], ["N", 0.3287, 0.9961, 0.0139], ["N", 0.1694, 0.166, 0.0156], ["N", 0.3351, 0.5021, 0.0138], ["N", 0.4952, 0.8276, 0.013], ["N", 0.4998, 0.3342, 0.0126], ["N", 0.6648, 0.6712, 0.0132], ["N", 0.8345, 0.0034, 0.0138], ["N", 0.6684, 0.1639, 0.0122], ["N", 0.8277, 0.496, 0.0148], ["N", 0.9956, 0.8324, 0.015], ["N", 0.0038, 0.3358, 0.0141], ["Ga", 0.1675, 0.6663, 0.0564], ["Ga", 0.3331, 0.9999, 0.056], ["Ga", 0.1675, 0.1666, 0.0568], ["Ga", 0.3347, 0.5014, 0.0556], ["Ga", 0.4993, 0.8319, 0.0551], ["Ga", 0.5006, 0.3342, 0.055], ["Ga", 0.6658, 0.6675, 0.0553], ["Ga", 0.8326, 0.0004, 0.0556], ["Ga", 0.6675, 0.1668, 0.0548], ["Ga", 0.8319, 0.4988, 0.0563], ["Ga", 0.9994, 0.8332, 0.0567], ["Ga", 0.9998, 0.3329, 0.0561], ["N", 0.0, 0.5, 0.0694], ["N", 0.1667, 0.8333, 0.0694], ["N", 0.0, 0.0, 0.0694], ["N", 0.1667, 0.3333, 0.0694], ["N", 0.3333, 0.6667, 0.0694], ["N", 0.3333, 0.1667, 0.0694], ["N", 0.5, 0.5, 0.0694], ["N", 0.6667, 0.8333, 0.0694], ["N", 0.5, 0.0, 0.0694], ["N", 0.6667, 0.3333, 0.0694], ["N", 0.8333, 0.6667, 0.0694], ["N", 0.8333, 0.1667, 0.0694], ["Ga", 0.0, 0.5, 0.1113], ["Ga", 0.1667, 0.8333, 0.1113], ["Ga", 0.0, 0.0, 0.1113], ["Ga", 0.1667, 0.3333, 0.1113], ["Ga", 0.3333, 0.6667, 0.1113], ["Ga", 0.3333, 0.1667, 0.1113], ["Ga", 0.5, 0.5, 0.1113], ["Ga", 0.6667, 0.8333, 0.1113], ["Ga", 0.5, 0.0, 0.1113], ["Ga", 0.6667, 0.3333, 0.1113], ["Ga", 0.8333, 0.6667, 0.1113], ["Ga", 0.8333, 0.1667, 0.1113], ["N", 0.1667, 0.6667, 0.125], ["N", 0.3333, 1.0, 0.125], ["N", 0.1667, 0.1667, 0.125], ["N", 0.3333, 0.5, 0.125], ["N", 0.5, 0.8333, 0.125], ["N", 0.5, 0.3333, 0.125], ["N", 0.6667, 0.6667, 0.125], ["N", 0.8333, 1.0, 0.125], ["N", 0.6667, 0.1667, 0.125], ["N", 0.8333, 0.5, 0.125], ["N", 0.0, 0.8333, 0.125], ["N", 1.0, 0.3333, 0.125], ["Ga", 0.1667, 0.6667, 0.167], ["Ga", 0.3333, 1.0, 0.167], ["Ga", 0.1667, 0.1667, 0.167], ["Ga", 0.3333, 0.5, 0.167], ["Ga", 0.5, 0.8333, 0.167], ["Ga", 0.5, 0.3333, 0.167], ["Ga", 0.6667, 0.6667, 0.167], ["Ga", 0.8333, 1.0, 0.167], ["Ga", 0.6667, 0.1667, 0.167], ["Ga", 0.8333, 0.5, 0.167], ["Ga", 0.0, 0.8333, 0.167], ["Ga", 1.0, 0.3333, 0.167], ["N", 0.0, 0.5, 0.1807], ["N", 0.1667, 0.8333, 0.1807], ["N", 0.0, 0.0, 0.1807], ["N", 0.1667, 0.3333, 0.1807], ["N", 0.3333, 0.6667, 0.1807], ["N", 0.3333, 0.1667, 0.1807], ["N", 0.5, 0.5, 0.1807], ["N", 0.6667, 0.8333, 0.1807], ["N", 0.5, 0.0, 0.1807], ["N", 0.6667, 0.3333, 0.1807], ["N", 0.8333, 0.6667, 0.1807], ["N", 0.8333, 0.1667, 0.1807], ["Ga", 0.0, 0.5, 0.2226], ["Ga", 0.1667, 0.8333, 0.2226], ["Ga", 0.0, 0.0, 0.2226], ["Ga", 0.1667, 0.3333, 0.2226], ["Ga", 0.3333, 0.6667, 0.2226], ["Ga", 0.3333, 0.1667, 0.2226], ["Ga", 0.5, 0.5, 0.2226], ["Ga", 0.6667, 0.8333, 0.2226], ["Ga", 0.5, 0.0, 0.2226], ["Ga", 0.6667, 0.3333, 0.2226], ["Ga", 0.8333, 0.6667, 0.2226], ["Ga", 0.8333, 0.1667, 0.2226], ["N", 0.1667, 0.6667, 0.2363], ["N", 0.3333, 1.0, 0.2363], ["N", 0.1667, 0.1667, 0.2363], ["N", 0.3333, 0.5, 0.2363], ["N", 0.5, 0.8333, 0.2363], ["N", 0.5, 0.3333, 0.2363], ["N", 0.6667, 0.6667, 0.2363], ["N", 0.8333, 1.0, 0.2363], ["N", 0.6667, 0.1667, 0.2363], ["N", 0.8333, 0.5, 0.2363], ["N", 0.0, 0.8333, 0.2363], ["N", 1.0, 0.3333, 0.2363], ["H", 0.3333, 1.0, 0.2582], ["H", 0.1667, 0.1667, 0.2582], ["H", 0.3333, 0.5, 0.2582], ["H", 0.5, 0.8333, 0.2582], ["H", 0.6667, 0.6667, 0.2582], ["H", 0.6667, 0.1667, 0.2582], ["H", 0.8333, 0.5, 0.2582], ["H", 0.0, 0.8333, 0.2582], ["H", 1.0, 0.3333, 0.2582], ["O", 0.2593, 0.6659, 0.6666], ["Si", 0.633, 0.4747, 0.6523], ["O", 0.0286, 0.0315, 0.9633], ["O", 0.9844, 0.5131, 0.9629], ["O", 0.3213, 0.5575, 0.8035], ["O", 0.0601, 0.9161, 0.7239], ["O", 0.789, 0.7903, 0.8588], ["O", 0.3607, 0.1423, 0.6399], ["O", 0.0327, 0.3569, 0.8093], ["O", 0.6304, 0.3267, 0.6378], ["O", 0.3984, 0.1838, 0.7687], ["O", 0.7964, 0.0768, 0.8962], ["O", 0.3073, 0.5076, 0.9055], ["Pr", 0.6494, 0.4862, 0.929], ["O", 0.8673, 0.0332, 0.8078], ["Si", 0.175, 0.0697, 0.8948], ["O", 0.6973, 0.5211, 0.8509], ["O", 0.1742, 0.8254, 0.6397], ["Pr", 0.3506, 0.9853, 0.8015], ["O", 0.8692, 0.8394, 0.682], ["O", 0.9567, 0.6252, 0.9164], ["Si", 0.1729, 0.1668, 0.9518], ["O", 0.2658, 0.3926, 0.855], ["O", 0.2931, 0.6379, 0.9591], ["Si", 0.8968, 0.2074, 0.673], ["Si", 0.0486, 0.72, 0.7986], ["Pr", 0.1711, 0.5497, 0.8414], ["O", 0.9908, 0.343, 0.8858], ["O", 0.7827, 0.602, 0.6414], ["O", 0.7942, 0.174, 0.8462], ["O", 0.4105, 0.8835, 0.7601], ["Pr", 0.0015, 0.7541, 0.8713], ["Pr", 0.9133, 0.9257, 0.7566], ["O", 0.2303, 0.6075, 0.7237], ["Pr", 0.8292, 0.6398, 0.7068], ["O", 0.4505, 0.3708, 0.892], ["O", 0.4783, 0.9072, 0.9011], ["Si", 0.124, 0.6807, 0.6585], ["O", 0.1068, 0.0482, 0.8639], ["Pr", 0.1521, 0.4521, 0.7634], ["O", 0.8787, 0.2024, 0.9588], ["Si", 0.8306, 0.2247, 0.8792], ["O", 0.6861, 0.9775, 0.7513], ["Pr", 0.6852, 0.9314, 0.8428], ["O", 0.2066, 0.2565, 0.782], ["O", 0.8187, 0.2561, 0.6958], ["Si", 0.8095, 0.4968, 0.8296], ["Pr", 0.089, 0.1903, 0.8273], ["O", 0.1124, 0.7858, 0.9632], ["Si", 0.3617, 0.2802, 0.7889], ["O", 0.5315, 0.7252, 0.7729], ["Si", 0.4776, 0.5962, 0.7955], ["O", 0.7023, 0.7103, 0.9164], ["O", 0.9252, 0.2862, 0.7492], ["Si", 0.8289, 0.325, 0.7278], ["O", 0.0676, 0.7198, 0.687], ["O", 0.0992, 0.6273, 0.7811], ["O", 0.3318, 0.0951, 0.8965], ["O", 0.8403, 0.6532, 0.9629], ["Pr", 0.0924, 0.4173, 0.9321], ["O", 0.302, 0.1442, 0.9605], ["O", 0.6007, 0.6647, 0.82], ["O", 0.5055, 0.4827, 0.6382], ["Si", 0.3263, 0.6327, 0.6953], ["Pr", 0.8579, 0.9287, 0.9251], ["O", 0.2649, 0.2274, 0.6892], ["Pr", 0.5169, 0.2425, 0.8614], ["O", 0.2127, 0.3343, 0.6402], ["O", 0.4706, 0.9824, 0.9618], ["O", 0.8978, 0.4903, 0.7274], ["O", 0.6935, 0.838, 0.6397], ["O", 0.1458, 0.7777, 0.8276], ["Pr", 0.1817, 0.7962, 0.7345], ["O", 0.7094, 0.3445, 0.8172], ["O", 0.6804, 0.882, 0.9595], ["Si", 0.2188, 0.3321, 0.6745], ["O", 0.6186, 0.4552, 0.6863], ["Pr", 0.7932, 0.2023, 0.7917], ["O", 0.5741, 0.9641, 0.8019], ["O", 0.434, 0.0053, 0.851], ["O", 0.1522, 0.1762, 0.9169], ["O", 0.4771, 0.7671, 0.7001], ["Si", 0.5115, 0.1641, 0.6501], ["Pr", 0.2904, 0.9154, 0.9307], ["Si", 0.9746, 0.6466, 0.9504], ["O", 0.5212, 0.6047, 0.8715], ["O", 0.3609, 0.2149, 0.8208], ["Pr", 0.4575, 0.2476, 0.7187], ["O", 0.4077, 0.7599, 0.851], ["Pr", 0.1396, 0.98, 0.678], ["O", 0.9769, 0.0057, 0.6406], ["Si", 0.5505, 0.8818, 0.7706], ["O", 0.0554, 0.2743, 0.6845], ["O", 0.3387, 0.9948, 0.7107], ["Si", 0.3763, 0.4575, 0.8808], ["Si", 0.8289, 0.9206, 0.6594], ["O", 0.8816, 0.6332, 0.8079], ["O", 0.3196, 0.4838, 0.6893], ["O", 0.5471, 0.1776, 0.683], ["Si", 0.6538, 0.6428, 0.8512], ["O", 0.076, 0.9181, 0.9109], ["O", 0.6593, 0.3203, 0.9589], ["Si", 0.3854, 0.8647, 0.8711], ["O", 0.0172, 0.5445, 0.6406], ["O", 0.0964, 0.8645, 0.7811], ["Pr", 0.4907, 0.7043, 0.9312], ["O", 0.8091, 0.0364, 0.6788], ["O", 0.4717, 0.451, 0.7846], ["Pr", 0.6705, 0.1298, 0.9369], ["O", 0.2247, 0.7869, 0.8834], ["O", 0.936, 0.5249, 0.8507], ["O", 0.7121, 0.2628, 0.8918], ["O", 0.514, 0.5277, 0.9593], ["O", 0.7908, 0.7186, 0.7479], ["O", 0.1864, 0.3116, 0.9634], ["Pr", 0.5738, 0.9976, 0.7064], ["O", 0.6685, 0.2364, 0.7397], ["O", 0.534, 0.0399, 0.6381], ["O", 0.8709, 0.2276, 0.6401]]}, "structure_after_r2scan": {"lattice_angstrom": [[9.567, 5.524, 0.0], [-9.567, 5.524, 0.0], [0.0, 0.0, 46.664]], "sites_fractional": [["Ga", 0.0015, 0.5008, 0.6029], ["Ga", 0.1685, 0.8348, 0.6013], ["Ga", 0.9976, 0.0016, 0.6017], ["Ga", 0.17, 0.3316, 0.6035], ["Ga", 0.3341, 0.6665, 0.5954], ["Ga", 0.3356, 0.1657, 0.6018], ["Ga", 0.5007, 0.4993, 0.6007], ["Ga", 0.6725, 0.8345, 0.6013], ["Ga", 0.5035, 0.002, 0.5998], ["Ga", 0.6672, 0.334, 0.598], ["Ga", 0.8279, 0.659, 0.6036], ["Ga", 0.8384, 0.1739, 0.6028], ["N", 0.1682, 0.6679, 0.5871], ["N", 0.334, 0.9983, 0.5869], ["N", 0.1683, 0.1645, 0.5884], ["N", 0.3342, 0.4998, 0.5877], ["N", 0.5032, 0.8336, 0.5881], ["N", 0.4979, 0.3315, 0.5861], ["N", 0.6679, 0.6668, 0.5872], ["N", 0.8344, 0.0061, 0.5874], ["N", 0.6721, 0.1694, 0.5866], ["N", 0.8361, 0.4995, 0.5873], ["N", 0.9961, 0.8302, 0.5895], ["N", 0.0077, 0.3382, 0.5885], ["Ga", 0.1652, 0.6666, 0.5452], ["Ga", 0.3331, 0.0001, 0.5456], ["Ga", 0.167, 0.1662, 0.5464], ["Ga", 0.3332, 0.4981, 0.5453], ["Ga", 0.502, 0.8347, 0.5452], ["Ga", 0.499, 0.3325, 0.5451], ["Ga", 0.6675, 0.6667, 0.5459], ["Ga", 0.8339, 0.0018, 0.546], ["Ga", 0.6686, 0.1675, 0.5453], ["Ga", 0.8342, 0.5007, 0.5458], ["Ga", 0.9984, 0.8325, 0.5468], ["Ga", 0.0013, 0.3341, 0.5466], ["N", 0.0, 0.5, 0.5319], ["N", 0.1667, 0.8333, 0.5319], ["N", 0.0, 0.0, 0.5319], ["N", 0.1667, 0.3333, 0.5319], ["N", 0.3333, 0.6667, 0.5319], ["N", 0.3333, 0.1667, 0.5319], ["N", 0.5, 0.5, 0.5319], ["N", 0.6667, 0.8333, 0.5319], ["N", 0.5, 0.0, 0.5319], ["N", 0.6667, 0.3333, 0.5319], ["N", 0.8333, 0.6667, 0.5319], ["N", 0.8333, 0.1667, 0.5319], ["Ga", 0.0, 0.5, 0.49], ["Ga", 0.1667, 0.8333, 0.49], ["Ga", 0.0, 0.0, 0.49], ["Ga", 0.1667, 0.3333, 0.49], ["Ga", 0.3333, 0.6667, 0.49], ["Ga", 0.3333, 0.1667, 0.49], ["Ga", 0.5, 0.5, 0.49], ["Ga", 0.6667, 0.8333, 0.49], ["Ga", 0.5, 0.0, 0.49], ["Ga", 0.6667, 0.3333, 0.49], ["Ga", 0.8333, 0.6667, 0.49], ["Ga", 0.8333, 0.1667, 0.49], ["N", 0.1667, 0.6667, 0.4762], ["N", 0.3333, 1.0, 0.4762], ["N", 0.1667, 0.1667, 0.4762], ["N", 0.3333, 0.5, 0.4762], ["N", 0.5, 0.8333, 0.4762], ["N", 0.5, 0.3333, 0.4762], ["N", 0.6667, 0.6667, 0.4762], ["N", 0.8333, 1.0, 0.4762], ["N", 0.6667, 0.1667, 0.4762], ["N", 0.8333, 0.5, 0.4762], ["N", 0.0, 0.8333, 0.4762], ["N", 1.0, 0.3333, 0.4762], ["Ga", 0.1667, 0.6667, 0.4343], ["Ga", 0.3333, 1.0, 0.4343], ["Ga", 0.1667, 0.1667, 0.4343], ["Ga", 0.3333, 0.5, 0.4343], ["Ga", 0.5, 0.8333, 0.4343], ["Ga", 0.5, 0.3333, 0.4343], ["Ga", 0.6667, 0.6667, 0.4343], ["Ga", 0.8333, 1.0, 0.4343], ["Ga", 0.6667, 0.1667, 0.4343], ["Ga", 0.8333, 0.5, 0.4343], ["Ga", 0.0, 0.8333, 0.4343], ["Ga", 1.0, 0.3333, 0.4343], ["N", 0.0, 0.5, 0.4206], ["N", 0.1667, 0.8333, 0.4206], ["N", 0.0, 0.0, 0.4206], ["N", 0.1667, 0.3333, 0.4206], ["N", 0.3333, 0.6667, 0.4206], ["N", 0.3333, 0.1667, 0.4206], ["N", 0.5, 0.5, 0.4206], ["N", 0.6667, 0.8333, 0.4206], ["N", 0.5, 0.0, 0.4206], ["N", 0.6667, 0.3333, 0.4206], ["N", 0.8333, 0.6667, 0.4206], ["N", 0.8333, 0.1667, 0.4206], ["Ga", 0.0, 0.5, 0.3786], ["Ga", 0.1667, 0.8333, 0.3786], ["Ga", 0.0, 0.0, 0.3786], ["Ga", 0.1667, 0.3333, 0.3786], ["Ga", 0.3333, 0.6667, 0.3786], ["Ga", 0.3333, 0.1667, 0.3786], ["Ga", 0.5, 0.5, 0.3786], ["Ga", 0.6667, 0.8333, 0.3786], ["Ga", 0.5, 0.0, 0.3786], ["Ga", 0.6667, 0.3333, 0.3786], ["Ga", 0.8333, 0.6667, 0.3786], ["Ga", 0.8333, 0.1667, 0.3786], ["N", 0.1667, 0.6667, 0.3649], ["N", 0.3333, 1.0, 0.3649], ["N", 0.1667, 0.1667, 0.3649], ["N", 0.3333, 0.5, 0.3649], ["N", 0.5, 0.8333, 0.3649], ["N", 0.5, 0.3333, 0.3649], ["N", 0.6667, 0.6667, 0.3649], ["N", 0.8333, 1.0, 0.3649], ["N", 0.6667, 0.1667, 0.3649], ["N", 0.8333, 0.5, 0.3649], ["N", 0.0, 0.8333, 0.3649], ["N", 1.0, 0.3333, 0.3649], ["H", 0.3333, 1.0, 0.3431], ["H", 0.1667, 0.1667, 0.3431], ["H", 0.3333, 0.5, 0.3431], ["H", 0.5, 0.8333, 0.3431], ["H", 0.6667, 0.6667, 0.3431], ["H", 0.6667, 0.1667, 0.3431], ["H", 0.8333, 0.5, 0.3431], ["H", 0.0, 0.8333, 0.3431], ["H", 1.0, 0.3333, 0.3431], ["Ga", 0.996, 0.5001, 0.0018], ["Ga", 0.1585, 0.8274, 0.0017], ["Ga", 0.9998, 0.0012, 0.003], ["Ga", 0.1709, 0.3336, 0.0032], ["Ga", 0.3244, 0.6617, 0.9982], ["Ga", 0.3332, 0.1645, 0.0004], ["Ga", 0.499, 0.5045, 0.998], ["Ga", 0.6674, 0.8417, 0.9984], ["Ga", 0.4949, 0.9948, 0.9999], ["Ga", 0.6645, 0.3309, 0.9972], ["Ga", 0.8277, 0.6646, 0.0023], ["Ga", 0.8424, 0.1718, 0.9973], ["N", 0.1633, 0.6654, 0.0147], ["N", 0.3278, 0.996, 0.0135], ["N", 0.1689, 0.166, 0.0155], ["N", 0.3345, 0.5022, 0.014], ["N", 0.4946, 0.8283, 0.0129], ["N", 0.499, 0.3343, 0.0121], ["N", 0.6651, 0.6722, 0.0132], ["N", 0.8345, 0.0045, 0.0138], ["N", 0.6679, 0.1645, 0.0118], ["N", 0.8273, 0.4959, 0.0144], ["N", 0.9958, 0.8325, 0.0148], ["N", 0.0034, 0.3367, 0.0137], ["Ga", 0.1671, 0.6664, 0.056], ["Ga", 0.3329, 0.9997, 0.0556], ["Ga", 0.1676, 0.1667, 0.0567], ["Ga", 0.3346, 0.5014, 0.0555], ["Ga", 0.4991, 0.8322, 0.0548], ["Ga", 0.5006, 0.3342, 0.0546], ["Ga", 0.6658, 0.6678, 0.0552], ["Ga", 0.8324, 0.0007, 0.0555], ["Ga", 0.6674, 0.1668, 0.0543], ["Ga", 0.8318, 0.4986, 0.0558], ["Ga", 0.9995, 0.8331, 0.0564], ["Ga", 0.9997, 0.3332, 0.0557], ["N", 0.0, 0.5, 0.0694], ["N", 0.1667, 0.8333, 0.0694], ["N", 0.0, 0.0, 0.0694], ["N", 0.1667, 0.3333, 0.0694], ["N", 0.3333, 0.6667, 0.0694], ["N", 0.3333, 0.1667, 0.0694], ["N", 0.5, 0.5, 0.0694], ["N", 0.6667, 0.8333, 0.0694], ["N", 0.5, 0.0, 0.0694], ["N", 0.6667, 0.3333, 0.0694], ["N", 0.8333, 0.6667, 0.0694], ["N", 0.8333, 0.1667, 0.0694], ["Ga", 0.0, 0.5, 0.1113], ["Ga", 0.1667, 0.8333, 0.1113], ["Ga", 0.0, 0.0, 0.1113], ["Ga", 0.1667, 0.3333, 0.1113], ["Ga", 0.3333, 0.6667, 0.1113], ["Ga", 0.3333, 0.1667, 0.1113], ["Ga", 0.5, 0.5, 0.1113], ["Ga", 0.6667, 0.8333, 0.1113], ["Ga", 0.5, 0.0, 0.1113], ["Ga", 0.6667, 0.3333, 0.1113], ["Ga", 0.8333, 0.6667, 0.1113], ["Ga", 0.8333, 0.1667, 0.1113], ["N", 0.1667, 0.6667, 0.125], ["N", 0.3333, 1.0, 0.125], ["N", 0.1667, 0.1667, 0.125], ["N", 0.3333, 0.5, 0.125], ["N", 0.5, 0.8333, 0.125], ["N", 0.5, 0.3333, 0.125], ["N", 0.6667, 0.6667, 0.125], ["N", 0.8333, 1.0, 0.125], ["N", 0.6667, 0.1667, 0.125], ["N", 0.8333, 0.5, 0.125], ["N", 0.0, 0.8333, 0.125], ["N", 1.0, 0.3333, 0.125], ["Ga", 0.1667, 0.6667, 0.167], ["Ga", 0.3333, 1.0, 0.167], ["Ga", 0.1667, 0.1667, 0.167], ["Ga", 0.3333, 0.5, 0.167], ["Ga", 0.5, 0.8333, 0.167], ["Ga", 0.5, 0.3333, 0.167], ["Ga", 0.6667, 0.6667, 0.167], ["Ga", 0.8333, 1.0, 0.167], ["Ga", 0.6667, 0.1667, 0.167], ["Ga", 0.8333, 0.5, 0.167], ["Ga", 0.0, 0.8333, 0.167], ["Ga", 1.0, 0.3333, 0.167], ["N", 0.0, 0.5, 0.1807], ["N", 0.1667, 0.8333, 0.1807], ["N", 0.0, 0.0, 0.1807], ["N", 0.1667, 0.3333, 0.1807], ["N", 0.3333, 0.6667, 0.1807], ["N", 0.3333, 0.1667, 0.1807], ["N", 0.5, 0.5, 0.1807], ["N", 0.6667, 0.8333, 0.1807], ["N", 0.5, 0.0, 0.1807], ["N", 0.6667, 0.3333, 0.1807], ["N", 0.8333, 0.6667, 0.1807], ["N", 0.8333, 0.1667, 0.1807], ["Ga", 0.0, 0.5, 0.2226], ["Ga", 0.1667, 0.8333, 0.2226], ["Ga", 0.0, 0.0, 0.2226], ["Ga", 0.1667, 0.3333, 0.2226], ["Ga", 0.3333, 0.6667, 0.2226], ["Ga", 0.3333, 0.1667, 0.2226], ["Ga", 0.5, 0.5, 0.2226], ["Ga", 0.6667, 0.8333, 0.2226], ["Ga", 0.5, 0.0, 0.2226], ["Ga", 0.6667, 0.3333, 0.2226], ["Ga", 0.8333, 0.6667, 0.2226], ["Ga", 0.8333, 0.1667, 0.2226], ["N", 0.1667, 0.6667, 0.2363], ["N", 0.3333, 1.0, 0.2363], ["N", 0.1667, 0.1667, 0.2363], ["N", 0.3333, 0.5, 0.2363], ["N", 0.5, 0.8333, 0.2363], ["N", 0.5, 0.3333, 0.2363], ["N", 0.6667, 0.6667, 0.2363], ["N", 0.8333, 1.0, 0.2363], ["N", 0.6667, 0.1667, 0.2363], ["N", 0.8333, 0.5, 0.2363], ["N", 0.0, 0.8333, 0.2363], ["N", 1.0, 0.3333, 0.2363], ["H", 0.3333, 1.0, 0.2582], ["H", 0.1667, 0.1667, 0.2582], ["H", 0.3333, 0.5, 0.2582], ["H", 0.5, 0.8333, 0.2582], ["H", 0.6667, 0.6667, 0.2582], ["H", 0.6667, 0.1667, 0.2582], ["H", 0.8333, 0.5, 0.2582], ["H", 0.0, 0.8333, 0.2582], ["H", 1.0, 0.3333, 0.2582], ["O", 0.2574, 0.6618, 0.6663], ["Si", 0.6362, 0.4755, 0.6531], ["O", 0.0237, 0.0299, 0.9634], ["O", 0.9852, 0.5153, 0.9618], ["O", 0.3251, 0.5534, 0.8048], ["O", 0.041, 0.8905, 0.725], ["O", 0.7919, 0.7801, 0.8574], ["O", 0.36, 0.1419, 0.6407], ["O", 0.0343, 0.3599, 0.8098], ["O", 0.6301, 0.3257, 0.6383], ["O", 0.3962, 0.182, 0.7678], ["O", 0.7895, 0.0668, 0.897], ["O", 0.3147, 0.5159, 0.9053], ["Pr", 0.6465, 0.4942, 0.9286], ["O", 0.8717, 0.0251, 0.8059], ["Si", 0.1653, 0.069, 0.8938], ["O", 0.6936, 0.5099, 0.8484], ["O", 0.1706, 0.8245, 0.6406], ["Pr", 0.3544, 0.9876, 0.8012], ["O", 0.8702, 0.8393, 0.6813], ["O", 0.9467, 0.6268, 0.9155], ["Si", 0.1674, 0.1643, 0.9514], ["O", 0.2579, 0.3846, 0.8569], ["O", 0.2907, 0.6358, 0.9595], ["Si", 0.8953, 0.2092, 0.6735], ["Si", 0.0571, 0.7171, 0.7989], ["Pr", 0.177, 0.5508, 0.8418], ["O", 0.9837, 0.3373, 0.889], ["O", 0.7842, 0.6018, 0.6414], ["O", 0.8152, 0.1655, 0.8463], ["O", 0.4178, 0.8939, 0.7588], ["Pr", 0.0039, 0.7537, 0.8704], ["Pr", 0.9027, 0.9141, 0.759], ["O", 0.2282, 0.6026, 0.7235], ["Pr", 0.8271, 0.6448, 0.7089], ["O", 0.4548, 0.3745, 0.8933], ["O", 0.4775, 0.9162, 0.9025], ["Si", 0.122, 0.6783, 0.6591], ["O", 0.093, 0.0449, 0.8633], ["Pr", 0.1545, 0.4515, 0.7642], ["O", 0.8784, 0.2047, 0.9583], ["Si", 0.8301, 0.2156, 0.8794], ["O", 0.6916, 0.9749, 0.7518], ["Pr", 0.6906, 0.9233, 0.8418], ["O", 0.2073, 0.2586, 0.7819], ["O", 0.8188, 0.2577, 0.6966], ["Si", 0.8146, 0.4883, 0.8295], ["Pr", 0.0892, 0.1921, 0.8264], ["O", 0.1125, 0.7873, 0.962], ["Si", 0.3622, 0.2798, 0.7881], ["O", 0.5197, 0.7209, 0.7716], ["Si", 0.4795, 0.5952, 0.7943], ["O", 0.6909, 0.714, 0.9154], ["O", 0.927, 0.2913, 0.7499], ["Si", 0.8271, 0.3266, 0.7287], ["O", 0.0663, 0.7153, 0.688], ["O", 0.1139, 0.6319, 0.7807], ["O", 0.3232, 0.0977, 0.8949], ["O", 0.8388, 0.6539, 0.9627], ["Pr", 0.0976, 0.4189, 0.9323], ["O", 0.2956, 0.1397, 0.96], ["O", 0.6104, 0.6682, 0.8173], ["O", 0.5085, 0.4839, 0.639], ["Si", 0.3263, 0.6313, 0.6951], ["Pr", 0.8561, 0.9308, 0.9251], ["O", 0.2577, 0.2222, 0.6903], ["Pr", 0.5144, 0.2427, 0.8611], ["O", 0.215, 0.3306, 0.6404], ["O", 0.4699, 0.9847, 0.9611], ["O", 0.8908, 0.491, 0.7283], ["O", 0.696, 0.8431, 0.6396], ["O", 0.1522, 0.7731, 0.8283], ["Pr", 0.1834, 0.7914, 0.7347], ["O", 0.7168, 0.3328, 0.8181], ["O", 0.6798, 0.8875, 0.9598], ["Si", 0.2176, 0.3301, 0.6748], ["O", 0.6221, 0.4558, 0.6871], ["Pr", 0.7976, 0.1971, 0.7919], ["O", 0.5752, 0.9608, 0.802], ["O", 0.4323, 0.0066, 0.8508], ["O", 0.1442, 0.1749, 0.9167], ["O", 0.4747, 0.7684, 0.7001], ["Si", 0.5109, 0.1625, 0.6505], ["Pr", 0.289, 0.9252, 0.9295], ["Si", 0.9726, 0.6479, 0.9493], ["O", 0.5198, 0.5952, 0.8676], ["O", 0.3631, 0.2155, 0.8202], ["Pr", 0.4552, 0.2445, 0.7183], ["O", 0.4191, 0.7655, 0.8531], ["Pr", 0.1342, 0.9711, 0.6795], ["O", 0.9799, 0.0103, 0.641], ["Si", 0.5512, 0.8818, 0.7704], ["O", 0.0552, 0.2791, 0.6842], ["O", 0.3323, 0.996, 0.7104], ["Si", 0.3783, 0.4576, 0.8808], ["Si", 0.831, 0.9241, 0.6596], ["O", 0.8893, 0.6229, 0.8072], ["O", 0.3224, 0.4833, 0.6889], ["O", 0.5484, 0.1744, 0.6833], ["Si", 0.6556, 0.6354, 0.8485], ["O", 0.0697, 0.9183, 0.9104], ["O", 0.6576, 0.3224, 0.9579], ["Si", 0.3891, 0.8698, 0.8717], ["O", 0.016, 0.5437, 0.6406], ["O", 0.1027, 0.8631, 0.7821], ["Pr", 0.4888, 0.7149, 0.9311], ["O", 0.8094, 0.0379, 0.6793], ["O", 0.4724, 0.4498, 0.7832], ["Pr", 0.6697, 0.1318, 0.9359], ["O", 0.2276, 0.7895, 0.8843], ["O", 0.9389, 0.5229, 0.8519], ["O", 0.7035, 0.2478, 0.8894], ["O", 0.5124, 0.5337, 0.9595], ["O", 0.7673, 0.7033, 0.7498], ["O", 0.1842, 0.3097, 0.9635], ["Pr", 0.5761, 0.0011, 0.7078], ["O", 0.6664, 0.2309, 0.7404], ["O", 0.5328, 0.0391, 0.6379], ["O", 0.8677, 0.2274, 0.6405]]}, "definitions": "The barrier for holes is the channel's valence edge less the insulator's, and that for electrons is the insulator's conduction edge less the channel's. By our own rule, the glass's valence edge passes over one filled level for every 20 anions, which in oxides usually puts it 0.2 to 0.7 eV under the highest, and with nitrogen can put it further. Its conduction edge passes over up to as many empty levels that are spread over fewer than ten atoms.", "run_times": ["r²SCAN and HSE06 on the channel's crystal in our DFT code (4 atoms): 11 s on 16 vCPUs (Intel Xeon).", "melt, quench and vibrations of the glass with PET-MAD, 6 runs (99 atoms): 2,233 to 3,428 s each on 4 vCPUs (AMD EPYC).", "r²SCAN relaxation of the glass in our DFT code, 6 runs (99 atoms): 174 to 683 s each on 16 vCPUs (AMD EPYC, Intel Xeon).", "levels of the glass in our DFT code, once with HSE06 and twice with dielectric-dependent PBE0, 6 runs (99 atoms): 172 to 386 s each on 16 vCPUs (AMD EPYC, Intel Xeon).", "melt and quench of the insulator on the channel with PET-MAD, 10 runs (287 atoms): 838 to 1,955 s each on 16 vCPUs (AMD EPYC, Intel Xeon).", "r²SCAN relaxation of the stack in our DFT code, 10 runs (377 atoms): 480 to 1,326 s each on 16 vCPUs (AMD EPYC, Intel Xeon)."]}